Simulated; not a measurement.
{"material": "Ti₂Ga on GaN(000-1)", "family": "contacts to nitride semiconductors", "design": {"semiconductor": "GaN", "face": "(000-1)", "contact": "Ti2Ga"}, "name": "Ti₂Ga on GaN(000-1)", "semiconductor": "GaN", "semiconductor_face": "(000-1)", "contact": "Ti2Ga", "contact_structure": "relaxed from COD 1522382", "contact_space_group": "P6_3/mmc", "spin": "none, so any magnetic order is left out", "terminating_element": null, "segregated_element": null, "method": "Periodic cells of alternating semiconductor and contact, each with two interfaces and its own orientation of the contact, which takes the strain. The learned potential PET-MAD chose each cell's endings and arrangement. Our DFT code then relaxed all but the semiconductor's middle in r²SCAN (PAW, 480 eV). A barrier joins r²SCAN's Fermi level to the bulk's HSE06 band edges through the electrostatic potential in that middle, with spin–orbit coupling in the valence edge. It is the named face's, and the interface energy is the mean of that face's and the opposite one's. The interface energy is against the bulk semiconductor and the strained contact, whose strain energy is the learned potential's, at the chemical potentials given, which are in the middle of any range that is left free, and against the pure element for any added atoms. That with no reservoir has each cell at the potentials that favour it least, of those that the two crystals allow. A relaxation has settled once its forces are under 0.12 eV/Å and the next step promises under 0.03 eV, or once they are under 0.35 eV/Å and two steps have gained under 0.03 eV.", "check_against_measurements": {"summary": "This method failed its comparison with measurements on such contacts. Against published electron barriers of 13 contacts on GaN and AlN, it was 1.16 eV off (root mean square), though studies of n-type and p-type layers differ by more than that among themselves. Within one study, the difference between two contacts was 1.00 eV off, which is worse than the 0.42 eV of predicting none. AlGaN₂, BN, most compounds and interface energies are unchecked. That comparison came before the search was made to favour stoichiometric faces, and a rerun of most of its cases was still worse than predicting none. The calculated gaps of GaN and AlN are 3.15 and 5.61 eV, against a measured 3.43 (Liu et al., MRS Proceedings) and 6.02 (Physical Review B 82, 075208, 2010). So these values are this method's, and aren't known to be a real contact's.", "properties": {}}, "notes": ["on this polar face the barrier is rough, as the potential's slope in the semiconductor's middle is followed in a straight line to the face", "every interface is clean and at 0 K; the search lets the outer 3 to 4 Å of each crystal mix, which for a reactive metal can take up most or all of the contact, as that may be only 11 Å thick", "the search is short and can miss the lowest arrangement, and the barriers have no image lowering or band bending", "the k-mesh is shifted to leave out the zone's centre, so states at a band's very edge aren't sampled; a negative barrier means that the Fermi level lies in the band, and its size is rough", "VASP supplied the band edges' small steps from the k-mesh to the true extrema, and the spin–orbit shift", "in choosing the cells, any more or less N than a stoichiometric face has was priced at whichever end of the semiconductor's range of chemical potentials favours it least", "the search could add or remove outer atoms, so the element that meets the contact needn't be the one that usually ends this face"], "caution": "Some of these results are doubtful; see the notes after them.", "electron_barrier_eV": 1.05, "hole_barrier_eV": 2.11, "hse06_band_gap_eV": 3.15, "interface_energy_J_per_m2": -0.75, "interface_energy_with_no_reservoir_J_per_m2": -0.05, "values_are": "means over the cells", "cells_without_a_result": 0, "barrier_standard_error_eV": 0.27, "barrier_standard_error_is": "from the 0.27 eV by which such a contact's cells usually scatter", "chemical_potentials_against_the_elements_eV": {"Ga": -0.65, "N": -0.65, "Ti": -0.37}, "cells": [{"contact_face": "(10-10)", "contact_strains_percent": [6.2, 1.2], "area_angstrom2": 52.8, "formula": "Ga64N55Ti32", "electron_barrier_eV": 1.05, "hole_barrier_eV": 2.11, "interface_energy_J_per_m2": -0.75, "rough_electron_barrier_at_the_opposite_face_eV": 0.42, "k_mesh": [6, 4, 1], "largest_force_eV_per_angstrom": 0.118, "relaxation_settled": true, "thickest_mixed_layer_angstrom": 1.4, "contact_atoms": 48, "contact_atoms_over_3.6_angstrom_from_the_semiconductors": 28, "structure_from_the_learned_potential": {"lattice_angstrom": [[4.783, 2.761, 0.0], [-4.783, 8.284, 0.0], [4.148, -0.611, 37.24]], "species": ["Ga", "Ti", "Ti", "Ga", "Ga", "Ga", "Ti", "Ti", "Ti", "Ti", "N", "Ti", "N", "Ti", "N", "Ti", "N", "N", "N", "N", "N", "Ga", "Ga", "Ga", "Ga", "N", "Ga", "N", "N", "N", "Ga", "Ga", "Ga", "Ga", "Ga", "Ga", "Ga", "N", "N", "N", "N", "N", "N", "Ga", "Ga", "Ga", "Ga", "Ga", "Ga", "N", "N", "N", "N", "N", "N", "Ga", "Ga", "Ga", "Ga", "Ga", "Ga", "N", "N", "N", "N", "N", "N", "Ga", "Ga", "Ga", "Ga", "Ga", "Ga", "N", "N", "N", "N", "N", "N", "Ga", "Ga", "Ga", "Ga", "Ga", "Ga", "N", "N", "N", "N", "N", "N", "Ga", "Ga", "Ga", "Ga", "Ga", "Ga", "N", "N", "N", "N", "N", "N", "Ga", "Ga", "Ga", "Ga", "Ga", "Ga", "N", "N", "N", "N", "N", "N", "Ga", "Ga", "Ga", "Ti", "Ti", "Ti", "Ga", "N", "Ti", "Ti", "Ti", "Ti", "Ti", "Ti", "Ga", "Ga", "Ga", "Ga", "Ti", "Ti", "Ti", "Ti", "Ti", "Ti", "Ti", "Ti", "Ga", "Ga", "Ga", "Ga", "Ti", "Ti", "Ti", "Ti", "Ti", "Ti"], "cartesian_positions_angstrom": [[0.04, 2.253, -13.361], [2.216, 4.064, -13.654], [-0.172, 8.174, -13.677], [-2.818, 7.186, -13.379], [-1.744, 10.043, -12.836], [1.175, 6.212, -12.799], [-1.211, 4.824, -13.103], [1.593, 2.779, -10.826], [-1.577, 8.267, -10.834], [1.618, 8.256, -10.894], [-0.008, 3.63, -10.011], [3.178, 5.551, -10.895], [1.559, 0.893, -10.142], [4.721, 2.724, -10.969], [-1.638, 6.457, -10.014], [-0.02, 5.506, -10.591], [3.204, 3.676, -10.078], [0.006, 9.211, -10.082], [1.641, 6.465, -9.999], [0.006, -0.001, -7.486], [-0.002, 5.517, -7.478], [3.198, 3.677, -8.101], [-1.612, 6.45, -8.047], [0.003, 9.209, -8.103], [1.611, 6.449, -8.042], [3.19, 5.504, -7.45], [1.586, 0.911, -8.128], [-1.598, 8.297, -7.487], [1.582, 8.289, -7.452], [1.607, 2.745, -7.488], [-0.0, 3.656, -8.046], [1.589, 8.288, -5.485], [-1.595, 8.292, -5.504], [3.19, 5.514, -5.485], [0.0, 5.521, -5.491], [0.004, 0.001, -5.508], [1.602, 2.754, -5.505], [-0.004, 9.207, -4.885], [-3.189, 9.202, -4.886], [1.595, 6.442, -4.884], [-1.594, 6.447, -4.889], [3.191, 3.674, -4.884], [0.006, 3.677, -4.888], [0.0, 9.204, -2.917], [-3.188, 9.204, -2.917], [1.594, 6.443, -2.917], [-1.594, 6.443, -2.917], [3.188, 3.682, -2.917], [0.0, 3.682, -2.917], [1.594, 8.284, -2.277], [-1.594, 8.284, -2.277], [3.188, 5.522, -2.277], [0.0, 5.522, -2.277], [0.0, 0.0, -2.277], [1.594, 2.761, -2.277], [1.594, 8.284, -0.32], [-1.594, 8.284, -0.32], [3.188, 5.522, -0.32], [0.0, 5.522, -0.32], [0.0, 0.0, -0.32], [1.594, 2.761, -0.32], [0.0, 9.204, 0.32], [-3.188, 9.204, 0.32], [1.594, 6.443, 0.32], [-1.594, 6.443, 0.32], [3.188, 3.682, 0.32], [0.0, 3.682, 0.32], [0.0, 9.204, 2.277], [-3.188, 9.204, 2.277], [1.594, 6.443, 2.277], [-1.594, 6.443, 2.277], [3.188, 3.682, 2.277], [0.0, 3.682, 2.277], [1.594, 8.284, 2.917], [-1.594, 8.284, 2.917], [3.188, 5.522, 2.917], [0.0, 5.522, 2.917], [0.0, 0.0, 2.917], [1.594, 2.761, 2.917], [1.597, 8.289, 4.863], [-1.592, 8.288, 4.864], [3.192, 5.519, 4.864], [-0.0, 5.522, 4.859], [-0.005, 0.004, 4.862], [1.596, 2.768, 4.864], [0.002, 9.211, 5.511], [-3.193, 9.209, 5.502], [1.596, 6.441, 5.496], [-1.589, 6.446, 5.511], [3.186, 3.683, 5.533], [-0.0, 3.683, 5.517], [1.6, 6.438, 7.427], [1.578, 0.928, 7.437], [-0.002, 3.684, 7.46], [-1.583, 6.446, 7.453], [0.005, 9.219, 7.453], [3.186, 3.681, 7.486], [1.6, 8.269, 8.07], [-1.608, 8.303, 8.071], [0.022, 5.524, 8.114], [-1.6, 2.775, 8.12], [1.578, 2.752, 8.127], [-4.774, 8.293, 8.135], [-3.159, 5.493, 9.994], [-1.611, 8.32, 9.992], [0.039, 5.536, 10.052], [-1.607, 2.785, 10.056], [1.558, 2.748, 10.066], [-4.77, 8.294, 10.092], [-1.586, 6.469, 10.546], [0.025, 9.182, 10.584], [3.165, 3.685, 10.612], [-0.019, 3.688, 10.758], [1.61, 6.462, 10.838], [-3.176, 9.209, 10.84], [-1.518, 6.607, 12.47], [0.155, 8.792, 12.454], [2.792, 3.856, 12.491], [-0.238, 3.984, 12.741], [-3.038, 9.228, 12.878], [1.47, 6.315, 12.916], [-0.41, 10.705, 13.878], [-1.852, 4.115, 14.145], [-2.981, 5.979, 14.54], [-0.849, 7.821, 14.638], [-0.893, 2.242, 14.66], [1.664, 3.24, 14.693], [-0.703, 4.828, 15.659], [-3.361, 8.833, 15.909], [1.583, 6.194, 15.896], [-0.973, 10.243, 16.171], [-1.949, 6.797, 17.033], [0.348, 2.768, 17.087], [0.422, 8.244, 17.152], [2.753, 4.152, 17.168], [-2.062, 9.637, 18.501], [0.384, 5.481, 18.474], [-4.457, 8.216, 18.541], [-2.008, 4.126, 18.385], [-2.042, 6.865, 19.616], [0.327, 2.719, 19.643], [0.326, 8.23, 19.739], [2.74, 4.115, 19.721], [-3.211, 8.916, 20.97], [-0.861, 4.828, 20.939], [-0.852, 10.311, 21.174], [1.538, 6.191, 21.142], [1.509, 3.417, 22.029], [-0.869, 7.541, 22.244], [-0.728, 2.1, 22.072], [-3.249, 6.18, 22.042]]}, "structure_relaxed_in_r2scan": {"lattice_angstrom": [[4.783, 2.761, 0.0], [-4.783, 8.284, 0.0], [4.163, -0.652, 37.176]], "species": ["Ga", "Ti", "Ti", "Ga", "Ga", "Ga", "Ti", "Ti", "Ti", "Ti", "N", "Ti", "N", "Ti", "N", "Ti", "N", "N", "N", "N", "N", "Ga", "Ga", "Ga", "Ga", "N", "Ga", "N", "N", "N", "Ga", "Ga", "Ga", "Ga", "Ga", "Ga", "Ga", "N", "N", "N", "N", "N", "N", "Ga", "Ga", "Ga", "Ga", "Ga", "Ga", "N", "N", "N", "N", "N", "N", "Ga", "Ga", "Ga", "Ga", "Ga", "Ga", "N", "N", "N", "N", "N", "N", "Ga", "Ga", "Ga", "Ga", "Ga", "Ga", "N", "N", "N", "N", "N", "N", "Ga", "Ga", "Ga", "Ga", "Ga", "Ga", "N", "N", "N", "N", "N", "N", "Ga", "Ga", "Ga", "Ga", "Ga", "Ga", "N", "N", "N", "N", "N", "N", "Ga", "Ga", "Ga", "Ga", "Ga", "Ga", "N", "N", "N", "N", "N", "N", "Ga", "Ga", "Ga", "Ti", "Ti", "Ti", "Ga", "N", "Ti", "Ti", "Ti", "Ti", "Ti", "Ti", "Ga", "Ga", "Ga", "Ga", "Ti", "Ti", "Ti", "Ti", "Ti", "Ti", "Ti", "Ti", "Ga", "Ga", "Ga", "Ga", "Ti", "Ti", "Ti", "Ti", "Ti", "Ti"], "cartesian_positions_angstrom": [[0.062, 2.2, -13.291], [2.187, 4.048, -13.613], [-0.192, 8.192, -13.65], [-2.839, 7.237, -13.329], [-1.689, 10.08, -12.815], [1.172, 6.227, -12.82], [-1.263, 4.8, -13.084], [1.597, 2.781, -10.845], [-1.569, 8.275, -10.86], [1.642, 8.257, -10.894], [-0.008, 3.646, -9.996], [3.187, 5.574, -10.902], [1.567, 0.896, -10.157], [4.72, 2.732, -10.992], [-1.622, 6.452, -10.002], [-0.032, 5.495, -10.636], [3.197, 3.689, -10.083], [0.011, 9.204, -10.089], [1.632, 6.464, -9.992], [0.005, 0.001, -7.484], [-0.001, 5.52, -7.451], [3.195, 3.681, -8.13], [-1.607, 6.45, -8.065], [0.004, 9.208, -8.134], [1.609, 6.45, -8.062], [3.189, 5.507, -7.438], [1.587, 0.912, -8.165], [-1.6, 8.3, -7.476], [1.583, 8.291, -7.44], [1.607, 2.743, -7.476], [0.0, 3.663, -8.061], [1.588, 8.288, -5.495], [-1.598, 8.293, -5.518], [3.189, 5.513, -5.494], [-0.001, 5.521, -5.497], [0.003, 0.0, -5.525], [1.602, 2.751, -5.517], [-0.005, 9.209, -4.87], [-3.191, 9.201, -4.871], [1.596, 6.443, -4.866], [-1.594, 6.449, -4.872], [3.191, 3.673, -4.87], [0.006, 3.677, -4.872], [0.0, 9.204, -2.917], [-3.188, 9.204, -2.917], [1.594, 6.443, -2.917], [-1.594, 6.443, -2.917], [3.188, 3.682, -2.917], [0.0, 3.682, -2.917], [1.594, 8.284, -2.277], [-1.594, 8.284, -2.277], [3.188, 5.522, -2.277], [0.0, 5.522, -2.277], [0.0, 0.0, -2.277], [1.594, 2.761, -2.277], [1.594, 8.284, -0.32], [-1.594, 8.284, -0.32], [3.188, 5.522, -0.32], [0.0, 5.522, -0.32], [0.0, 0.0, -0.32], [1.594, 2.761, -0.32], [0.0, 9.204, 0.32], [-3.188, 9.204, 0.32], [1.594, 6.443, 0.32], [-1.594, 6.443, 0.32], [3.188, 3.682, 0.32], [0.0, 3.682, 0.32], [0.0, 9.204, 2.277], [-3.188, 9.204, 2.277], [1.594, 6.443, 2.277], [-1.594, 6.443, 2.277], [3.188, 3.682, 2.277], [0.0, 3.682, 2.277], [1.594, 8.284, 2.917], [-1.594, 8.284, 2.917], [3.188, 5.522, 2.917], [0.0, 5.522, 2.917], [0.0, 0.0, 2.917], [1.594, 2.761, 2.917], [1.592, 8.289, 4.875], [-1.597, 8.288, 4.878], [3.188, 5.517, 4.876], [-0.005, 5.522, 4.87], [-0.01, 0.006, 4.875], [1.591, 2.768, 4.877], [-0.002, 9.213, 5.505], [-3.198, 9.211, 5.495], [1.593, 6.441, 5.487], [-1.593, 6.446, 5.503], [3.182, 3.683, 5.533], [-0.005, 3.684, 5.511], [1.594, 6.437, 7.435], [1.567, 0.933, 7.448], [-0.007, 3.686, 7.472], [-1.59, 6.449, 7.464], [-0.002, 9.223, 7.467], [3.178, 3.682, 7.511], [1.594, 8.269, 8.051], [-1.617, 8.308, 8.049], [0.012, 5.527, 8.097], [-1.606, 2.78, 8.112], [1.569, 2.755, 8.122], [-4.782, 8.294, 8.131], [-3.174, 5.486, 9.996], [-1.632, 8.327, 9.991], [0.023, 5.54, 10.066], [-1.616, 2.789, 10.079], [1.534, 2.744, 10.098], [-4.771, 8.294, 10.125], [-1.607, 6.473, 10.517], [0.014, 9.173, 10.566], [3.153, 3.689, 10.604], [-0.039, 3.708, 10.758], [1.592, 6.456, 10.823], [-3.176, 9.208, 10.837], [-1.562, 6.639, 12.443], [0.151, 8.79, 12.45], [2.782, 3.814, 12.494], [-0.289, 4.057, 12.768], [-2.948, 9.202, 12.923], [1.457, 6.292, 12.936], [-0.389, 10.709, 13.816], [-1.849, 4.112, 14.182], [-2.986, 5.988, 14.535], [-0.771, 7.688, 14.618], [-0.86, 2.218, 14.653], [1.637, 3.339, 14.702], [-0.716, 4.816, 15.684], [-3.318, 8.849, 15.846], [1.578, 6.165, 15.818], [-0.923, 10.236, 16.112], [-1.955, 6.825, 17.049], [0.381, 2.751, 17.06], [0.445, 8.212, 17.131], [2.782, 4.162, 17.14], [-2.034, 9.631, 18.485], [0.406, 5.474, 18.431], [-4.409, 8.225, 18.498], [-1.997, 4.109, 18.329], [-2.025, 6.854, 19.648], [0.36, 2.705, 19.606], [0.352, 8.227, 19.721], [2.779, 4.097, 19.696], [-3.19, 8.919, 20.959], [-0.827, 4.802, 20.908], [-0.814, 10.308, 21.192], [1.575, 6.174, 21.14], [1.502, 3.377, 21.974], [-0.842, 7.526, 22.21], [-0.69, 2.097, 22.023], [-3.221, 6.156, 22.037]]}}], "notes_on_the_results": {"notes": ["a negative interface energy may mean that the two crystals gain by reacting, or may come from where a free chemical potential was put in its range. The barrier is that of the arrangements found, and another search could give a different one", "the search could add or remove atoms at the chemical potentials given, as if from a reservoir, and the interface energy includes what that gained; had the two crystals been their only source, with pure elements left over, the same cells would give −0.05 J/m², or less if those elements reacted in turn"]}, "run_times": ["structure search with the learned potential PET-MAD, 3 runs (151 to 209 atoms): 458 to 1,111 s each on 16 vCPUs (AMD EPYC, Intel Xeon).", "r²SCAN relaxation in our DFT code (151 atoms): 152 s on 16 vCPUs (AMD EPYC).", "r²SCAN single point in our DFT code (151 atoms): 1,330 s on 16 vCPUs (AMD EPYC)."]}